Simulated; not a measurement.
{"material": "amorphous As₃₄Ge₃₀Te₃₆", "family": "selector and phase-change alloys", "design": {"base": "Ge", "second": "Te", "second_percent": 36, "third": "As", "third_percent": 34, "fourth": null, "fourth_percent": 0}, "nominal_atomic_percent": {"As": 34.0, "Ge": 30.0, "Te": 36.0}, "method": "One cell of this glass, which learned potentials quenched from the melt and DFT then relaxed. One cell's values scatter about the glass's. The melts were cooled under a load, which was chosen to bring six trial glasses near their measured densities. So fast a quench leaves more disorder than a real glass has, and the composition may really crystallise or unmix. VASP then calculated the cells in r²SCAN+rVV10 at one k-point, without spin. A cell counts as relaxed if no force is over 0.15 eV/Å. A learned potential proposes how the ions follow a strain or a field, and directions in which it slides are pinned. That can leave one cell's modulus a fifth too high. The moduli are Voigt's averages, an upper bound. Neighbours are counted within 0.4 Å of the sum of their covalent radii but not across four-membered rings, and their means are over the atoms. The mean bond length averages each kind of bond's median. The formation energy is from the elements' crystals and molecules, whose runs had their own cutoff and k-meshes, with no correction. The electrons' responses are plain r²SCAN's. The spectrum is of independent electrons on a finer mesh, with the empty bands raised by HSE06's shift. Tauc's line is fitted where α is 100,000 to 400,000 per cm. The index is at 1550 nm, from that spectrum alone. The index leaves out the defects' absorption, below the Tauc gap or under 0.25 eV in r²SCAN. A nearly gapless cell's index can be a fifth from the others'.", "check_against_measurements": {"summary": "Against measurements on chalcogenide films and glasses, this method's mean error, and its root-mean-square error in a change, were: density 3% low and 4% (32 cases, and 1 with no value); Young's modulus 14% low and 20% (32 cases); index 7% high and 11% (18 cases); dielectric constant κ 4% high and 24% (8 cases, and 2 with no value); Tauc gap 22% low and 29% (27 cases). Over amorphous materials of all sorts, they were 1% high and 2% for 50 bond lengths, and 1% high and 13% for 53 coordination numbers. Between like materials the Tauc gap did no better than predicting no change. There were too few cases to judge dielectric constant κ. No formation energy or thermal conductivity was compared.", "properties": {"density": {"bar": "met", "least_change_taken_as_resolved": "10%"}, "Young's modulus": {"bar": "missed, with an error in a change of 20%, against a bar of 13% and 44% for predicting no change", "least_change_taken_as_resolved": "22%"}, "refractive index": {"bar": "missed, with an error in a change of 11%, against a bar of 3.5% and 22% for predicting no change", "least_change_taken_as_resolved": "13%"}, "mean bond length": {"bar": "missed, with an error in a change of 2.7% among films, against a bar of 2% and 22% for predicting no change", "least_change_taken_as_resolved": "4%"}, "mean coordination number": {"bar": "missed, with an error in a change of 13% (15% among films), against a bar of 10% and 69% for predicting no change", "least_change_taken_as_resolved": "17%"}}, "failed": {"Tauc gap, between like materials": "an error in a change of 29%, against a bar of 9% and 24% for predicting no change"}}, "atoms_in_the_cell": {"As": 34, "Ge": 30, "Te": 36}, "density_g_per_cm3": 5.144, "youngs_modulus_gpa": 25.389, "mean_coordination": 3.0, "mean_bond_length_angstrom": 2.578, "formation_energy_ev_per_atom": 0.085, "refractive_index": 4.452, "tauc_gap_ev": 0.655, "bulk_modulus_gpa": 18.164, "shear_modulus_gpa": 10.019, "hse06_gap_between_levels_at_gamma_ev": 0.735, "failures": ["It gave no response to a field. Its ε∞ was very uneven or far too large, as a level in the gap can make it, and is left out."], "structure_from_the_learned_potential": {"cubic_cell_side_angstrom": 14.382, "positions_angstrom": {"As": [[12.77, 13.369, 13.063], [3.357, 10.907, 10.559], [3.844, 12.983, 9.269], [7.992, 0.921, 13.333], [11.348, 6.492, 11.275], [3.453, 6.066, 9.804], [10.79, 13.159, 0.223], [8.252, 10.673, 3.113], [5.184, 12.142, 2.667], [4.565, 0.72, 1.245], [1.914, 13.922, 13.144], [13.97, 11.827, 0.219], [9.296, 3.508, 10.926], [1.867, 1.622, 8.191], [1.728, 5.957, 8.04], [11.294, 5.157, 8.063], [6.152, 10.704, 4.439], [12.217, 11.988, 1.97], [9.442, 11.444, 6.845], [2.643, 7.961, 11.183], [7.426, 12.51, 1.631], [13.987, 8.87, 13.372], [10.276, 7.525, 3.051], [6.26, 0.869, 9.749], [9.098, 4.113, 8.565], [9.72, 2.494, 14.088], [1.87, 9.932, 8.77], [12.428, 4.312, 11.893], [8.416, 14.25, 9.062], [1.618, 12.939, 1.013], [0.154, 1.055, 6.467], [11.123, 1.063, 1.172], [0.584, 5.11, 0.759], [10.114, 11.584, 4.426]], "Ge": [[0.438, 7.19, 11.833], [3.409, 5.082, 6.426], [11.622, 8.599, 12.691], [3.689, 2.669, 6.934], [1.841, 12.279, 8.09], [14.327, 7.544, 1.029], [7.184, 1.743, 5.041], [6.033, 8.646, 12.65], [6.775, 2.012, 1.137], [12.854, 3.818, 9.448], [5.345, 11.572, 8.007], [0.953, 3.771, 9.045], [1.478, 0.144, 4.57], [0.272, 4.922, 12.695], [7.2, 2.32, 11.47], [9.787, 1.777, 8.257], [1.393, 11.705, 11.972], [4.892, 7.565, 8.531], [8.077, 5.383, 11.92], [10.752, 9.225, 4.815], [12.582, 6.853, 2.62], [6.363, 8.568, 10.221], [13.239, 10.642, 9.34], [4.086, 3.532, 3.249], [7.804, 7.995, 14.318], [11.556, 3.965, 5.901], [2.612, 9.914, 0.085], [4.85, 10.303, 1.085], [11.219, 1.964, 12.152], [0.676, 0.66, 2.168]], "Te": [[9.314, 13.749, 11.494], [9.92, 9.578, 0.156], [12.536, 4.455, 1.576], [5.843, 6.144, 6.569], [10.081, 1.68, 5.665], [13.171, 9.387, 5.755], [13.408, 1.387, 14.101], [12.186, 1.302, 9.123], [3.869, 9.48, 7.034], [4.065, 1.28, 4.74], [9.0, 5.703, 14.308], [6.387, 12.817, 5.994], [1.604, 8.979, 2.36], [4.5, 0.082, 13.1], [11.29, 10.72, 11.176], [1.863, 12.103, 5.482], [1.922, 3.343, 11.5], [3.821, 7.455, 13.536], [13.763, 6.719, 4.926], [9.08, 8.842, 6.777], [0.102, 13.097, 9.88], [3.264, 2.957, 0.888], [7.286, 10.885, 9.587], [9.803, 5.302, 4.393], [5.695, 4.329, 12.141], [2.594, 5.47, 4.003], [6.049, 2.887, 8.045], [14.07, 3.367, 5.314], [6.7, 3.929, 3.316], [8.27, 0.385, 2.756], [12.05, 11.951, 7.234], [13.32, 7.301, 9.717], [8.555, 7.263, 10.14], [6.118, 8.071, 1.947], [12.962, 13.976, 3.507], [5.985, 11.128, 13.228]]}}, "structure_relaxed_by_dft": {"cubic_cell_side_angstrom": 14.436, "positions_angstrom": {"As": [[12.735, 13.214, 13.006], [3.26, 10.871, 10.677], [3.818, 13.009, 9.495], [8.025, 0.925, 13.273], [11.515, 6.231, 11.053], [3.435, 6.092, 9.9], [10.769, 13.282, 0.17], [8.215, 10.639, 3.188], [5.14, 12.173, 2.766], [4.515, 0.662, 1.253], [1.882, 13.947, 13.195], [13.941, 11.768, 0.202], [9.344, 3.565, 10.897], [1.978, 1.54, 8.121], [1.784, 5.887, 8.057], [11.453, 5.336, 8.449], [6.124, 10.755, 4.583], [12.158, 12.09, 1.944], [9.398, 11.528, 6.86], [2.555, 7.984, 11.279], [7.371, 12.45, 1.695], [13.879, 8.837, 13.52], [10.276, 7.483, 3.113], [6.256, 0.981, 9.711], [9.228, 4.212, 8.528], [9.745, 2.505, 14.059], [1.71, 10.001, 8.868], [12.578, 4.149, 11.837], [8.41, 0.025, 8.947], [1.529, 12.947, 0.997], [0.23, 1.041, 6.42], [11.276, 1.107, 1.05], [0.56, 5.048, 0.778], [10.13, 11.646, 4.41]], "Ge": [[0.345, 7.206, 11.958], [3.509, 5.096, 6.422], [11.359, 8.493, 12.868], [3.771, 2.657, 6.865], [1.817, 12.403, 8.208], [14.307, 7.484, 1.054], [7.396, 1.583, 4.957], [6.029, 8.637, 12.775], [6.775, 1.895, 1.047], [13.028, 3.664, 9.427], [5.299, 11.682, 8.103], [1.064, 3.666, 9.026], [1.543, 0.138, 4.485], [0.301, 4.87, 12.732], [7.227, 2.405, 11.466], [9.825, 1.896, 8.049], [1.298, 11.733, 12.074], [4.89, 7.631, 8.658], [8.254, 5.496, 11.996], [10.738, 9.247, 4.822], [12.568, 6.774, 2.65], [6.43, 8.586, 10.328], [13.321, 10.831, 9.616], [4.219, 3.53, 3.215], [7.818, 8.094, 0.029], [12.177, 4.653, 5.968], [2.454, 9.944, 0.159], [4.735, 10.333, 1.143], [11.196, 1.908, 12.067], [0.633, 0.702, 2.043]], "Te": [[9.296, 13.846, 11.345], [9.682, 9.909, 0.219], [12.605, 4.361, 1.633], [5.883, 6.26, 6.682], [10.076, 1.695, 5.482], [13.071, 9.328, 6.042], [13.496, 1.295, 13.998], [12.178, 1.229, 8.958], [3.84, 9.591, 7.181], [4.083, 1.247, 4.662], [9.157, 5.86, 14.411], [6.465, 12.886, 6.085], [1.526, 8.913, 2.436], [4.509, 14.428, 13.182], [11.429, 10.9, 11.517], [2.036, 12.218, 5.612], [2.002, 3.306, 11.485], [3.735, 7.459, 13.606], [13.787, 6.662, 4.997], [8.899, 8.945, 6.67], [0.112, 13.29, 10.048], [3.408, 3.011, 0.843], [7.274, 10.911, 9.607], [9.911, 5.328, 4.575], [5.843, 4.512, 12.186], [2.949, 5.646, 3.944], [6.036, 3.069, 8.124], [0.02, 3.289, 5.14], [6.852, 3.769, 3.192], [8.369, 0.274, 2.659], [12.086, 11.861, 7.349], [13.445, 7.442, 9.738], [8.757, 7.469, 10.337], [6.03, 8.081, 1.955], [13.002, 14.06, 3.409], [5.798, 11.148, 13.271]]}}, "run_times": ["melt and quench on a learned NEP in LAMMPS, and an anneal on PET-MAD-S 1.6, 6 runs (100 atoms): 969 to 1,066 s each on 4 vCPUs (AMD EPYC, Intel Xeon).", "r²SCAN+rVV10 relaxation in VASP, 6 runs (100 atoms): 613 to 1,488 s each on 16 vCPUs (AMD EPYC, Intel Xeon).", "r²SCAN response to a field in VASP, 3 runs (100 atoms): 1,745 to 3,658 s each on 16 vCPUs (AMD EPYC, Intel Xeon).", "r²SCAN+rVV10 force constants in VASP, 3 runs (100 atoms): 406 to 836 s each on 16 vCPUs (AMD EPYC, Intel Xeon).", "r²SCAN+rVV10 elastic constants in VASP, 6 runs (100 atoms): 628 to 1,532 s each on 16 vCPUs (AMD EPYC, Intel Xeon).", "HSE06 levels in VASP, 4 runs (100 atoms): 212 to 223 s each on 16 vCPUs (AMD EPYC, Intel Xeon).", "r²SCAN optical spectrum in VASP, 4 runs (100 atoms): 457 to 715 s each on 16 vCPUs (AMD EPYC).", "r²SCAN response to a field in VASP, with no result: 148 s on 16 vCPUs (AMD EPYC)."]}